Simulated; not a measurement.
{"material": "amorphous Al₆₁Mg₂₃Sr₁₆ oxynitride with 47% N", "nominal_atomic_percent": {"Al": 29.66, "Mg": 11.18, "N": 24.15, "O": 27.23, "Sr": 7.78}, "how_its_cells_were_made": "The learned potential PET-MAD-S 1.6 cooled 6 melts of about 101 atoms (starting temperature 3400 to 3700 K) at 75 to 81 K/ps, with its pressure corrected to DFT's, to 45% of their starting temperature, and then to 300 K in a few ps. VASP, in r²SCAN+rVV10 without spin, then relaxed each glass's atoms and volume at 0 K. Springs kept the hot anions from pairing. So fast a quench leaves more disorder than a real glass has, and the composition may really crystallise or unmix.", "cells": 6, "density": {"method": "The volume that VASP's r²SCAN+rVV10 gave after the learned potential's quench.", "known_error": "It was 4% from the measured density (root mean square) in 45 oxide glasses and dense films.", "g_per_cm3": 3.32}, "thermal_conductivity": {"method": "Calculated by the harmonic theory of Allen and Feldman, in r²SCAN+rVV10 without spin, by our plane-wave PAW DFT code. That relaxed each cell's atoms again at its volume, to 0.003 eV/Å, and found its force constants by perturbation theory, at 500 eV and Γ. They were interpolated to 4×4×4 wavevectors, with the long-ranged forces of the Born charges. A mode's diffusivity sums its couplings to the others by the heat flux, and we gave that sum's delta function a Gaussian's standard deviation of 1.3 to 1.4 meV, which is four spacings of the lower half of the modes. The modes have Bose–Einstein statistics, and the structure is frozen at every temperature. Anharmonicity, the long free paths of sound waves, any electrons' heat and a film's interfaces are left out.", "known_error": "It usually reads low, and it failed its check on films. For about 55 bulk oxide glasses at room temperature, it gave a median 0.8 of the measured value, and 0.65 to 1.1 for eight in ten. About a quarter of those were measured as diffusivities, which we multiplied by our own heat capacities. For 19 oxide and nitride films the median was 0.8 too, but that range was 0.5 to 1.6, and it predicted the changes between one laboratory's films no better than assuming none. In–Zn and In–Ga–Zn oxides read 0.45 to 0.75, and no oxide of Hf or Zr could be checked. Other temperatures are nearly unchecked, and the cold values can be much lower still, as Si₃N₄'s was at 100 K.", "numerical_tests": "In tests on three to fourteen oxide cells each, other k-points, a higher cutoff or HSE06 moved the value at 300 K by under 2%. Twice the atoms moved Al₂O₃'s by 2%, and SiO₂'s by −1 ± 8%. VASP's force constants, with our own sum, agreed within 3% in two cells.", "at_300_k_w_per_m_k": 1.08, "its_standard_error_over_the_cells": 0.02, "by_cell_at_300_k_w_per_m_k": {"1": 1.04, "2": 1.15, "3": 1.07, "4": 1.1, "5": 1.07, "6": 1.05}, "thermal_diffusivity_at_300_k_mm2_per_s": 0.479, "by_temperature_w_per_m_k": {"100 K": 0.446, "150 K": 0.687, "200 K": 0.864, "250 K": 0.991, "300 K": 1.08, "400 K": 1.2, "500 K": 1.26, "600 K": 1.3}}, "minimum_thermal_conductivity": {"method": "Cahill and Pohl's formula, for comparison, with the speeds of sound from Voigt's averages of VASP's r²SCAN+rVV10 elastic constants. For those a learned potential proposed how the ions follow a strain.", "known_error": "For about 75 oxides and nitrides, the value at 300 K was a median 1.0 times the measured one, and 0.7 to 1.6 for eight in ten. Such cells' Young's moduli average about a fifth under the measured ones, so the speeds are probably a tenth low.", "longitudinal_and_transverse_speeds_km_per_s": [7.17, 3.97], "at_300_k_w_per_m_k": 1.2, "at_high_temperature_w_per_m_k": 1.6}, "thermodynamics": {"method": "Our harmonic sums over the same r²SCAN+rVV10 modes of our DFT code, at constant volume.", "known_error": "They weren't checked against measurements. They leave out anharmonicity, expansion, the glass transition and the configurational entropy.", "heat_capacity_j_per_g_k": {"100 K": 0.227, "150 K": 0.375, "200 K": 0.501, "250 K": 0.601, "300 K": 0.679, "400 K": 0.783, "500 K": 0.845, "600 K": 0.883}, "vibrational_entropy_at_300_k_j_per_k_and_mole_of_atoms": 15.7, "zero_point_energy_mev_per_atom": 81.9}, "vibrations": {"method": "Our sums over the same harmonic r²SCAN+rVV10 modes and Allen–Feldman diffusivities of our DFT code, with the cells pooled. A participation ratio is 1 where all atoms share a mode's energy equally.", "known_error": "They weren't checked against measurements. In four cells of various glasses, VASP's wavenumbers agreed within about 5 cm⁻¹ (root mean square). So small a cell describes the lowest band poorly, and overstates a localised mode's participation ratio.", "columns": ["per cent of the modes", "their mean diffusivity in mm²/s", "per cent of the conductivity at 300 K", "their mean participation ratio at Γ", "per cent of the infrared intensity at Γ, by the Born charges of every cell"], "by_wavenumber_per_cm": {"0 to 100": [5.2, 0.702, 10.9, 0.1, 1.0], "100 to 200": [12.8, 0.567, 21.1, 0.31, 3.1], "200 to 300": [15.2, 0.598, 24.4, 0.46, 4.9], "300 to 400": [15.0, 0.533, 19.3, 0.46, 7.5], "400 to 500": [13.0, 0.41, 11.2, 0.41, 10.6], "500 to 600": [11.6, 0.297, 6.1, 0.35, 16.1], "600 to 700": [10.0, 0.236, 3.4, 0.26, 22.9], "700 to 800": [8.7, 0.224, 2.2, 0.2, 20.6], "800 to 900": [6.2, 0.22, 1.2, 0.14, 9.5], "900 to 1000": [2.4, 0.133, 0.2, 0.06, 3.7], "1000 to 1100": [0.1, 0.038, 0.0, 0.02, 0.1]}}, "dielectric_response": {"method": "Perturbation theory in r²SCAN+rVV10 by our DFT code, on a shifted 2×2×2 mesh, with the ions' part from the harmonic modes at Γ. One soft mode can dominate that part in a cell, so these are medians over every cell.", "known_error": "These weren't themselves checked against measurements. In 356 oxide cells both constants were a median 2% above those of a method in VASP, whose static constant erred by about 25% against measured oxides. That one was 1.6 to 1.8 times too high for five of nine films with much La or Zr, and only 0.4 to 0.6 of the four highest measured constants, those of Nb₂O₅, SrTa₂O₆, LaLuO₃ and a bismuth borate.", "electronic_dielectric_constant": 3.61, "static_dielectric_constant": 11.2, "mean_born_charges_e": {"Al": 2.44, "Mg": 1.94, "N": -2.37, "O": -2.07, "Sr": 2.46}}, "run_times": ["r²SCAN+rVV10 relaxation, perturbation theory with a field and Allen–Feldman sums in our DFT code, 6 runs (98 to 103 atoms): 436 to 729 s each on 16 vCPUs (AMD EPYC)."]}